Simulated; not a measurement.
{"material": "amorphous Hf₀.₅Si₀.₅O₁.₄₅N₀.₃₆ on Si", "family": "amorphous insulators on silicon, germanium and other cubic channels", "design": {"channel": "Si", "host": "Hf", "guest": "Si", "share": 0.5, "nitrogen": 0.2}, "what": "one periodic stack of amorphous Hf₀.₅Si₀.₅O₁.₄₅N₀.₃₆ and Si(001), with two interfaces", "formula": "Hf21N18O73Si109", "method": "A stack is periodic, with two abrupt interfaces on Si(001), and has no native oxide, interlayer, hydrogen or fixed charge. The insulator has just enough extra anions to take the electrons of the faces' cut bonds. The insulator was melted and quenched between the faces by the learned potential PET-MAD, with every mass set to 25 u, under restraints that keep the channel whole, its back bonds free of anions, the anions apart and the film unpolarised. Then r²SCAN relaxed it for up to about eight steps at one k-point, with the channel's inner planes held, and lined up the two sides by the potentials at their atoms. The insulator's edges are medians over 6 cells of the glass alone, which PET-MAD quenched and r²SCAN relaxed. They are from PBE0 with 1/ε∞ of exact exchange, in one snapshot of PET-MAD's zero-point and 300 K vibrations. The channel's edges are HSE06's at r²SCAN's lattice, with the valence edge raised as spin–orbit coupling raises r²SCAN's. The code is our DFT code, but for the channel's lattice and spin–orbit shift and the glass's ε∞, which are VASP's.", "check_against_measurements": {"summary": "This method failed its check, against internal photoemission from one group on 12 channels and photoemission from seven groups on silicon. Between channels, a change in the insulator's conduction edge over the channel's valence edge was 0.68 eV off (root mean square), where 0.5 was allowed and predicting no change gives 0.70. A change of insulator was 0.69 eV off for electrons, against 0.64, and 0.87 for holes, against 0.92. Without silica, both were about twice as far off as predicting no change. Against internal photoemission, the conduction edges of insulators other than silica lay 0.5 eV too low on silicon, on average, and 0.5 eV too high on germanium. Barriers for holes were 0.7 eV too high on average, and Al₂O₃'s and HfO₂'s on silicon 0.9 to 2.3 eV too high. Nine of the alloy channels weren't compared, SiGe among them. The channel's gap, which the barrier for electrons subtracts, is unchecked, as are the density, the permittivity and the bonds.", "properties": {}}, "caveats": ["The potential feels no long-range field, and it sets where the ions near the interface end up, and so the interface's dipole. Melting eight pairs again in r²SCAN moved their mean barriers by up to 0.7 eV, and the standard errors leave that out.", "A stack has a gap if r²SCAN gives it over 0.3 eV at its one k-point. The others are averaged in, and the mean is unsound if they are the majority.", "By our own rule, a cell is partly crystallised if its cations' strongest Bragg peak is over half a perfect crystal's. Glassy ones have 0.15 to 0.4 of it, and some lie between.", "The hybrid's gaps of these glasses can miss those of real films by about 2 eV either way. Silica's is 9.9 eV against a measured 8.9 (Afanas'ev and Stesmans, 2000)."], "against_photoemission": "This very pair wasn't compared. In the check's Si₀.₅₇Hf₀.₄₃O₁.₂₆N₀.₄₉ on Si, the insulator's conduction edge over the channel's valence edge is 0.38 eV above one group's measured value, and the barrier for holes is 0.60 eV above one group's measured value. Nitrogen moves the valence edge, and this design may miss by another amount.", "this_stack": {"electron_barrier_ev": 2.295, "hole_barrier_ev": 2.381, "r2scan_gap_at_one_k_point_ev": 0.106}, "mean_of_all_stacks": {"electron_barrier_ev": 1.778, "hole_barrier_ev": 2.904, "percent_with_a_gap": 80.0}, "partly_crystallised": false, "strongest_bragg_peak_of_the_cations": 0.291, "mean_atom_of_the_channel_faces": {"bonds_to_insulator_anions": 1.875, "bonds_to_insulator_cations": 0.0, "bonds_along_the_face": 0.125, "share_with_under_four_bonds": 0.0}, "largest_force_left_ev_angstrom": 0.128, "quench_ps": 13.8, "structure_from_learned_potential": {"lattice_angstrom": [[10.88, 0.0, 0.0], [0.0, 10.88, 0.0], [0.0, 0.0, 31.401]], "sites_fractional": [["Si", 0.025, 0.045, 0.4384], ["Si", 0.2534, 0.2365, 0.4345], ["Si", 0.0223, 0.508, 0.4292], ["Si", 0.2376, 0.7102, 0.439], ["Si", 0.556, 0.0512, 0.4297], ["Si", 0.719, 0.2028, 0.4361], ["Si", 0.5382, 0.5089, 0.4273], ["Si", 0.7343, 0.7262, 0.4272], ["Si", 0.137, 0.3701, 0.3886], ["Si", 0.3885, 0.1276, 0.3894], ["Si", 0.1299, 0.8761, 0.3994], ["Si", 0.3805, 0.619, 0.3908], ["Si", 0.6421, 0.3628, 0.3884], ["Si", 0.8781, 0.1278, 0.3905], ["Si", 0.6287, 0.88, 0.3897], ["Si", 0.8808, 0.6199, 0.387], ["Si", 0.0016, 0.2525, 0.3466], ["Si", 0.2527, 0.9976, 0.35], ["Si", 0.0064, 0.7567, 0.349], ["Si", 0.2539, 0.5007, 0.3459], ["Si", 0.5041, 0.2538, 0.3453], ["Si", 0.7552, 0.0016, 0.3464], ["Si", 0.4993, 0.7532, 0.3475], ["Si", 0.754, 0.4978, 0.3451], ["Si", 0.125, 0.125, 0.3032], ["Si", 0.375, 0.375, 0.3032], ["Si", 0.125, 0.625, 0.3032], ["Si", 0.375, 0.875, 0.3032], ["Si", 0.625, 0.125, 0.3032], ["Si", 0.875, 0.375, 0.3032], ["Si", 0.625, 0.625, 0.3032], ["Si", 0.875, 0.875, 0.3032], ["Si", 0.0, 0.0, 0.2599], ["Si", 0.25, 0.25, 0.2599], ["Si", 0.0, 0.5, 0.2599], ["Si", 0.25, 0.75, 0.2599], ["Si", 0.5, 0.0, 0.2599], ["Si", 0.75, 0.25, 0.2599], ["Si", 0.5, 0.5, 0.2599], ["Si", 0.75, 0.75, 0.2599], ["Si", 0.125, 0.375, 0.2165], ["Si", 0.375, 0.125, 0.2165], ["Si", 0.125, 0.875, 0.2165], ["Si", 0.375, 0.625, 0.2165], ["Si", 0.625, 0.375, 0.2165], ["Si", 0.875, 0.125, 0.2165], ["Si", 0.625, 0.875, 0.2165], ["Si", 0.875, 0.625, 0.2165], ["Si", 0.0, 0.25, 0.1732], ["Si", 0.25, 0.0, 0.1732], ["Si", 0.0, 0.75, 0.1732], ["Si", 0.25, 0.5, 0.1732], ["Si", 0.5, 0.25, 0.1732], ["Si", 0.75, 0.0, 0.1732], ["Si", 0.5, 0.75, 0.1732], ["Si", 0.75, 0.5, 0.1732], ["Si", 0.125, 0.125, 0.1299], ["Si", 0.375, 0.375, 0.1299], ["Si", 0.125, 0.625, 0.1299], ["Si", 0.375, 0.875, 0.1299], ["Si", 0.625, 0.125, 0.1299], ["Si", 0.875, 0.375, 0.1299], ["Si", 0.625, 0.625, 0.1299], ["Si", 0.875, 0.875, 0.1299], ["Si", 0.9992, 0.0002, 0.0879], ["Si", 0.2485, 0.2475, 0.0851], ["Si", 0.9994, 0.497, 0.083], ["Si", 0.2552, 0.7441, 0.086], ["Si", 0.5039, 0.9968, 0.0826], ["Si", 0.7472, 0.2516, 0.0859], ["Si", 0.4935, 0.5065, 0.0878], ["Si", 0.7486, 0.7505, 0.0852], ["Si", 0.1238, 0.3656, 0.0378], ["Si", 0.3708, 0.1207, 0.0405], ["Si", 0.1285, 0.8735, 0.0475], ["Si", 0.3744, 0.6205, 0.0385], ["Si", 0.6153, 0.3821, 0.0465], ["Si", 0.872, 0.1201, 0.0439], ["Si", 0.6298, 0.8684, 0.036], ["Si", 0.8647, 0.6203, 0.0408], ["Si", 0.0165, 0.21, 0.9971], ["Si", 0.2268, 0.0065, 0.9989], ["Si", 0.9883, 0.7659, 0.0059], ["Si", 0.2732, 0.466, 0.995], ["Si", 0.4817, 0.2701, 0.0023], ["Si", 0.7874, 0.9733, 0.9937], ["Si", 0.5198, 0.7223, 0.9927], ["Si", 0.716, 0.5112, 0.9969], ["Si", 0.6694, 0.8107, 0.8117], ["O", 0.3951, 0.6992, 0.5635], ["O", 0.5416, 0.3509, 0.7348], ["N", 0.6128, 0.8371, 0.8596], ["Si", 0.106, 0.8209, 0.7147], ["Hf", 0.7666, 0.9264, 0.8867], ["Hf", 0.9942, 0.0328, 0.9291], ["O", 0.4809, 0.1241, 0.6127], ["O", 0.6759, 0.5319, 0.6961], ["Si", 0.119, 0.0069, 0.5949], ["N", 0.9056, 0.353, 0.5674], ["N", 0.9562, 0.8732, 0.8783], ["N", 0.021, 0.7283, 0.6816], ["O", 0.0933, 0.0968, 0.6398], ["O", 0.15, 0.1281, 0.4399], ["O", 0.2933, 0.7087, 0.4871], ["O", 0.5374, 0.8197, 0.6896], ["Hf", 0.7543, 0.3936, 0.8468], ["Si", 0.7882, 0.7287, 0.5207], ["Si", 0.016, 0.2338, 0.7536], ["N", 0.0047, 0.1284, 0.792], ["O", 0.0833, 0.9664, 0.7078], ["O", 0.6315, 0.6356, 0.6219], ["O", 0.044, 0.1154, 0.8769], ["O", 0.731, 0.3084, 0.7901], ["O", 0.5677, 0.0404, 0.7117], ["O", 0.7316, 0.5603, 0.8775], ["O", 0.043, 0.6002, 0.8938], ["O", 0.992, 0.5504, 0.6026], ["Hf", 0.7415, 0.2389, 0.9439], ["O", 0.543, 0.4032, 0.817], ["O", 0.2424, 0.7291, 0.9133], ["O", 0.9588, 0.0604, 0.483], ["O", 0.9374, 0.3574, 0.761], ["O", 0.6502, 0.9283, 0.7785], ["O", 0.0367, 0.3496, 0.6469], ["O", 0.3434, 0.4897, 0.525], ["O", 0.1038, 0.5013, 0.7887], ["O", 0.0607, 0.7002, 0.9674], ["O", 0.5325, 0.0403, 0.4807], ["Hf", 0.5511, 0.768, 0.587], ["O", 0.6898, 0.2725, 0.8873], ["N", 0.7737, 0.7786, 0.7114], ["N", 0.2593, 0.2947, 0.6016], ["O", 0.3313, 0.6966, 0.8035], ["Si", 0.0009, 0.0554, 0.6793], ["O", 0.9057, 0.5801, 0.7409], ["O", 0.1543, 0.9074, 0.8104], ["O", 0.5755, 0.2103, 0.9679], ["O", 0.3964, 0.902, 0.6308], ["Si", 0.2918, 0.6453, 0.6955], ["O", 0.9806, 0.1774, 0.7069], ["O", 0.6303, 0.6224, 0.4377], ["O", 0.1517, 0.3051, 0.7377], ["Hf", 0.9773, 0.9276, 0.8148], ["O", 0.413, 0.9608, 0.7672], ["N", 0.478, 0.2779, 0.5433], ["N", 0.4327, 0.5844, 0.7106], ["O", 0.6025, 0.6857, 0.7875], ["Si", 0.4184, 0.3732, 0.5045], ["O", 0.8594, 0.8337, 0.5463], ["O", 0.8834, 0.5351, 0.8213], ["O", 0.3556, 0.904, 0.8777], ["N", 0.4743, 0.7839, 0.9446], ["Si", 0.1409, 0.6342, 0.9308], ["Hf", 0.8909, 0.6733, 0.8721], ["Hf", 0.9974, 0.4888, 0.5353], ["Hf", 0.4583, 0.5726, 0.8136], ["O", 0.9133, 0.3056, 0.8519], ["O", 0.7728, 0.4111, 0.9637], ["O", 0.8205, 0.7936, 0.8154], ["Hf", 0.8658, 0.9469, 0.5922], ["O", 0.3552, 0.3555, 0.6803], ["N", 0.3132, 0.2782, 0.4816], ["Si", 0.5878, 0.3024, 0.7814], ["Si", 0.9343, 0.4129, 0.6168], ["O", 0.0811, 0.2729, 0.5222], ["N", 0.7349, 0.2106, 0.4899], ["O", 0.5737, 0.4072, 0.6311], ["O", 0.542, 0.16, 0.7865], ["O", 0.1565, 0.6166, 0.5512], ["O", 0.7797, 0.7574, 0.9156], ["N", 0.0584, 0.8692, 0.6039], ["Si", 0.955, 0.4945, 0.7791], ["Hf", 0.9045, 0.1933, 0.5291], ["O", 0.2979, 0.1016, 0.6825], ["O", 0.1205, 0.6177, 0.4403], ["Si", 0.2972, 0.6313, 0.5332], ["Hf", 0.6973, 0.9206, 0.6813], ["Hf", 0.6051, 0.6751, 0.7206], ["O", 0.6971, 0.8863, 0.6192], ["O", 0.8072, 0.4489, 0.6391], ["Hf", 0.3229, 0.8694, 0.8181], ["O", 0.8356, 0.0583, 0.843], ["N", 0.6197, 0.6123, 0.972], ["Hf", 0.1951, 0.261, 0.6614], ["O", 0.9372, 0.2195, 0.9513], ["O", 0.8703, 0.0057, 0.6608], ["Si", 0.9475, 0.1672, 0.841], ["O", 0.5063, 0.9547, 0.56], ["O", 0.7912, 0.7764, 0.471], ["N", 0.2581, 0.0396, 0.5719], ["N", 0.1102, 0.0931, 0.9775], ["Si", 0.4021, 0.0062, 0.5935], ["O", 0.7673, 0.0874, 0.5628], ["O", 0.2621, 0.6478, 0.6445], ["O", 0.2113, 0.5156, 0.9506], ["Si", 0.6732, 0.508, 0.6453], ["Hf", 0.099, 0.6924, 0.6207], ["Si", 0.1933, 0.4454, 0.7531], ["O", 0.9788, 0.4457, 0.4726], ["Hf", 0.3781, 0.9473, 0.6944], ["Si", 0.5475, 0.0287, 0.7636], ["O", 0.8621, 0.6024, 0.5244], ["Hf", 0.6037, 0.1253, 0.5308], ["O", 0.4761, 0.5966, 0.8718], ["O", 0.3787, 0.3646, 0.9807], ["O", 0.1924, 0.5407, 0.7136], ["Si", 0.912, 0.7158, 0.7208], ["Si", 0.3419, 0.8381, 0.924], ["N", 0.2597, 0.7959, 0.7124], ["O", 0.9123, 0.8835, 0.9832], ["Hf", 0.6041, 0.6811, 0.9078], ["O", 0.3388, 0.4321, 0.7662], ["O", 0.0027, 0.0722, 0.5684], ["O", 0.277, 0.9345, 0.9566], ["O", 0.003, 0.8002, 0.7559], ["Hf", 0.4456, 0.2997, 0.6099], ["O", 0.6473, 0.7272, 0.5369], ["N", 0.7842, 0.0343, 0.9411], ["Hf", 0.2375, 0.217, 0.543], ["O", 0.5124, 0.436, 0.4712], ["Si", 0.4236, 0.4285, 0.7189]]}, "structure_after_r2scan": {"lattice_angstrom": [[10.88, 0.0, 0.0], [0.0, 10.88, 0.0], [0.0, 0.0, 31.401]], "sites_fractional": [["Si", 0.0193, 0.0528, 0.4411], ["Si", 0.2466, 0.242, 0.4356], ["Si", 0.0149, 0.5121, 0.4318], ["Si", 0.2311, 0.7111, 0.4411], ["Si", 0.5501, 0.0552, 0.4308], ["Si", 0.7109, 0.208, 0.4367], ["Si", 0.5341, 0.5138, 0.4283], ["Si", 0.7264, 0.7323, 0.4304], ["Si", 0.1298, 0.3746, 0.3899], ["Si", 0.3832, 0.1312, 0.3903], ["Si", 0.1264, 0.8782, 0.4002], ["Si", 0.375, 0.622, 0.3915], ["Si", 0.638, 0.3667, 0.3885], ["Si", 0.8729, 0.1316, 0.391], ["Si", 0.6239, 0.8838, 0.3906], ["Si", 0.8768, 0.6273, 0.3896], ["Si", 0.0005, 0.2521, 0.3476], ["Si", 0.2509, 0.9987, 0.3509], ["Si", 0.0052, 0.7572, 0.3497], ["Si", 0.2518, 0.5002, 0.3467], ["Si", 0.5025, 0.2537, 0.3458], ["Si", 0.754, 0.0013, 0.3469], ["Si", 0.4984, 0.7532, 0.3484], ["Si", 0.7548, 0.5004, 0.3466], ["Si", 0.125, 0.125, 0.3032], ["Si", 0.375, 0.375, 0.3032], ["Si", 0.125, 0.625, 0.3032], ["Si", 0.375, 0.875, 0.3032], ["Si", 0.625, 0.125, 0.3032], ["Si", 0.875, 0.375, 0.3032], ["Si", 0.625, 0.625, 0.3032], ["Si", 0.875, 0.875, 0.3032], ["Si", 0.0, 0.0, 0.2599], ["Si", 0.25, 0.25, 0.2599], ["Si", 0.0, 0.5, 0.2599], ["Si", 0.25, 0.75, 0.2599], ["Si", 0.5, 0.0, 0.2599], ["Si", 0.75, 0.25, 0.2599], ["Si", 0.5, 0.5, 0.2599], ["Si", 0.75, 0.75, 0.2599], ["Si", 0.125, 0.375, 0.2165], ["Si", 0.375, 0.125, 0.2165], ["Si", 0.125, 0.875, 0.2165], ["Si", 0.375, 0.625, 0.2165], ["Si", 0.625, 0.375, 0.2165], ["Si", 0.875, 0.125, 0.2165], ["Si", 0.625, 0.875, 0.2165], ["Si", 0.875, 0.625, 0.2165], ["Si", 0.0, 0.25, 0.1732], ["Si", 0.25, 0.0, 0.1732], ["Si", 0.0, 0.75, 0.1732], ["Si", 0.25, 0.5, 0.1732], ["Si", 0.5, 0.25, 0.1732], ["Si", 0.75, 0.0, 0.1732], ["Si", 0.5, 0.75, 0.1732], ["Si", 0.75, 0.5, 0.1732], ["Si", 0.125, 0.125, 0.1299], ["Si", 0.375, 0.375, 0.1299], ["Si", 0.125, 0.625, 0.1299], ["Si", 0.375, 0.875, 0.1299], ["Si", 0.625, 0.125, 0.1299], ["Si", 0.875, 0.375, 0.1299], ["Si", 0.625, 0.625, 0.1299], ["Si", 0.875, 0.875, 0.1299], ["Si", 0.9955, 0.0042, 0.0887], ["Si", 0.2461, 0.2495, 0.0854], ["Si", 0.997, 0.4994, 0.0837], ["Si", 0.2521, 0.7471, 0.0868], ["Si", 0.5005, 0.9994, 0.0831], ["Si", 0.7443, 0.2546, 0.0866], ["Si", 0.4896, 0.5102, 0.0884], ["Si", 0.7454, 0.7532, 0.0854], ["Si", 0.1194, 0.368, 0.0385], ["Si", 0.3667, 0.1225, 0.0407], ["Si", 0.1246, 0.8776, 0.0491], ["Si", 0.3691, 0.6247, 0.039], ["Si", 0.6129, 0.3865, 0.048], ["Si", 0.8666, 0.1232, 0.0443], ["Si", 0.6237, 0.872, 0.0362], ["Si", 0.8607, 0.6215, 0.0417], ["Si", 0.0103, 0.2126, 0.9981], ["Si", 0.2186, 0.0092, 0.9999], ["Si", 0.9833, 0.77, 0.0089], ["Si", 0.2679, 0.4699, 0.9965], ["Si", 0.4786, 0.2752, 0.0047], ["Si", 0.7822, 0.9771, 0.9944], ["Si", 0.5134, 0.7258, 0.9932], ["Si", 0.7096, 0.5168, 0.998], ["Si", 0.6525, 0.8224, 0.8106], ["O", 0.3829, 0.7111, 0.5672], ["O", 0.5191, 0.36, 0.7358], ["N", 0.5981, 0.8409, 0.8597], ["Si", 0.0889, 0.8372, 0.7151], ["Hf", 0.7526, 0.9342, 0.8861], ["Hf", 0.9859, 0.0408, 0.928], ["O", 0.4626, 0.1383, 0.6158], ["O", 0.6603, 0.5301, 0.7019], ["Si", 0.1038, 0.0228, 0.5956], ["N", 0.892, 0.3677, 0.5697], ["N", 0.9444, 0.8832, 0.8789], ["N", 0.0058, 0.7431, 0.6822], ["O", 0.0775, 0.1156, 0.6402], ["O", 0.1466, 0.1319, 0.4443], ["O", 0.2906, 0.7186, 0.4887], ["O", 0.5206, 0.8477, 0.6919], ["Hf", 0.7353, 0.404, 0.8465], ["Si", 0.7751, 0.7368, 0.5248], ["Si", 0.9988, 0.2502, 0.7543], ["N", 0.9879, 0.1444, 0.7929], ["O", 0.0668, 0.9828, 0.7079], ["O", 0.6057, 0.6597, 0.6384], ["O", 0.0329, 0.1298, 0.8773], ["O", 0.7149, 0.3106, 0.7905], ["O", 0.5598, 0.0664, 0.7144], ["O", 0.722, 0.5658, 0.8809], ["O", 0.0258, 0.6081, 0.8978], ["O", 0.9819, 0.5651, 0.6037], ["Hf", 0.7349, 0.2463, 0.9436], ["O", 0.5353, 0.421, 0.8165], ["O", 0.2315, 0.7319, 0.9148], ["O", 0.9496, 0.0748, 0.485], ["O", 0.9186, 0.3731, 0.762], ["O", 0.6346, 0.9492, 0.7818], ["O", 0.0208, 0.3674, 0.6495], ["O", 0.3403, 0.5008, 0.5278], ["O", 0.0856, 0.5156, 0.7907], ["O", 0.0602, 0.7032, 0.9718], ["O", 0.5247, 0.0448, 0.4819], ["Hf", 0.535, 0.7851, 0.5919], ["O", 0.6724, 0.2882, 0.8889], ["N", 0.7568, 0.7985, 0.7127], ["N", 0.2492, 0.3115, 0.602], ["O", 0.3148, 0.7121, 0.8053], ["Si", 0.9861, 0.0738, 0.6795], ["O", 0.8894, 0.599, 0.7421], ["O", 0.1404, 0.923, 0.8129], ["O", 0.5748, 0.2151, 0.9711], ["O", 0.3767, 0.9163, 0.6325], ["Si", 0.2743, 0.6617, 0.6981], ["O", 0.9625, 0.1931, 0.708], ["O", 0.6256, 0.6256, 0.4408], ["O", 0.1347, 0.3203, 0.7403], ["Hf", 0.9638, 0.9422, 0.8148], ["O", 0.3979, 0.9766, 0.7676], ["N", 0.4677, 0.2866, 0.5439], ["N", 0.4146, 0.6005, 0.714], ["O", 0.5855, 0.7038, 0.7839], ["Si", 0.4098, 0.3836, 0.5052], ["O", 0.843, 0.8457, 0.5499], ["O", 0.8659, 0.548, 0.8221], ["O", 0.3422, 0.9092, 0.8787], ["N", 0.463, 0.7858, 0.9458], ["Si", 0.1309, 0.6375, 0.9328], ["Hf", 0.8778, 0.6824, 0.8729], ["Hf", 0.9905, 0.4978, 0.5363], ["Hf", 0.4444, 0.5885, 0.81], ["O", 0.8956, 0.3182, 0.8543], ["O", 0.7682, 0.4133, 0.9666], ["O", 0.8043, 0.8089, 0.8168], ["Hf", 0.8493, 0.9637, 0.5938], ["O", 0.3355, 0.3747, 0.6818], ["N", 0.3022, 0.2909, 0.4827], ["Si", 0.5714, 0.3141, 0.7817], ["Si", 0.9205, 0.4309, 0.6183], ["O", 0.0693, 0.2937, 0.5248], ["N", 0.7235, 0.2197, 0.4908], ["O", 0.5618, 0.4227, 0.6318], ["O", 0.5184, 0.1752, 0.7901], ["O", 0.1492, 0.6267, 0.5523], ["O", 0.7651, 0.7682, 0.9158], ["N", 0.0438, 0.8862, 0.6066], ["Si", 0.9376, 0.5104, 0.7794], ["Hf", 0.8915, 0.209, 0.53], ["O", 0.2796, 0.1192, 0.6843], ["O", 0.1172, 0.615, 0.4468], ["Si", 0.2905, 0.642, 0.5348], ["Hf", 0.6816, 0.9439, 0.6832], ["Hf", 0.5911, 0.6892, 0.7145], ["O", 0.6816, 0.9024, 0.6215], ["O", 0.7949, 0.4753, 0.6405], ["Hf", 0.3092, 0.8841, 0.8184], ["O", 0.8244, 0.0717, 0.8457], ["N", 0.6137, 0.6175, 0.9733], ["Hf", 0.1817, 0.279, 0.6612], ["O", 0.9302, 0.2245, 0.9528], ["O", 0.8546, 0.0233, 0.662], ["Si", 0.9335, 0.1819, 0.8419], ["O", 0.4924, 0.9651, 0.5634], ["O", 0.7673, 0.7873, 0.4759], ["N", 0.2433, 0.0563, 0.5736], ["N", 0.101, 0.0942, 0.9793], ["Si", 0.3858, 0.0204, 0.5953], ["O", 0.7537, 0.1043, 0.5645], ["O", 0.2457, 0.6643, 0.6472], ["O", 0.2026, 0.5181, 0.9524], ["Si", 0.6583, 0.5194, 0.6503], ["Hf", 0.0862, 0.7082, 0.6211], ["Si", 0.176, 0.4606, 0.755], ["O", 0.9616, 0.4504, 0.4741], ["Hf", 0.3587, 0.9641, 0.6959], ["Si", 0.5319, 0.0471, 0.7651], ["O", 0.857, 0.6156, 0.5265], ["Hf", 0.5935, 0.1363, 0.5307], ["O", 0.4663, 0.606, 0.8687], ["O", 0.3762, 0.3706, 0.9835], ["O", 0.1748, 0.558, 0.7164], ["Si", 0.895, 0.733, 0.7207], ["Si", 0.3314, 0.8406, 0.9246], ["N", 0.2428, 0.8125, 0.7153], ["O", 0.9035, 0.884, 0.9862], ["Hf", 0.5908, 0.6873, 0.9064], ["O", 0.3216, 0.4477, 0.7686], ["O", 0.9879, 0.0872, 0.5694], ["O", 0.2678, 0.9358, 0.9581], ["O", 0.9861, 0.8184, 0.7563], ["Hf", 0.4353, 0.3141, 0.6087], ["O", 0.6401, 0.7254, 0.5468], ["N", 0.7785, 0.0381, 0.9422], ["Hf", 0.225, 0.2324, 0.5435], ["O", 0.5056, 0.4425, 0.4722], ["Si", 0.4054, 0.4438, 0.7204]]}, "definitions": "The barrier for holes is the channel's valence edge less the insulator's, and that for electrons is the insulator's conduction edge less the channel's. By our own rule, the glass's valence edge passes over one filled level for every 20 anions, which in oxides usually puts it 0.2 to 0.7 eV under the highest, and with nitrogen can put it further. Its conduction edge passes over up to as many empty levels that are spread over fewer than ten atoms.", "run_times": ["r²SCAN and HSE06 on the channel's crystal in our DFT code (8 atoms): 26 s on 16 vCPUs (Intel Xeon).", "melt, quench and vibrations of the glass with PET-MAD, 6 runs (107 atoms): 2,197 to 2,683 s each on 4 vCPUs (AMD EPYC).", "r²SCAN relaxation of the glass in our DFT code, 6 runs (107 atoms): 166 to 1,080 s each on 16 vCPUs (AMD EPYC, Intel Xeon).", "levels of the glass in our DFT code, once with HSE06 and twice with dielectric-dependent PBE0, 6 runs (107 atoms): 377 to 903 s each on 16 vCPUs (AMD EPYC, Intel Xeon).", "melt and quench of the insulator on the channel with PET-MAD, 10 runs (221 atoms): 871 to 4,599 s each on 16 vCPUs (AMD EPYC).", "r²SCAN relaxation of the stack in our DFT code, 10 runs (221 atoms): 162 to 414 s each on 16 vCPUs (AMD EPYC, Intel Xeon)."]}